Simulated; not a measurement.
{"series": "cyclo[CCCH2CCHCHCHCH]* → CH2CCHCHCHCHCC*, on the clean faces of conductors", "what_changes": "the face", "about": "These values are gathered from the members' own records, and the series may have further members that aren't given here. A pair of members is compared in the methods that have both. The methods disagree on it if two put it in opposite orders, each by more than any stated margin, and it's otherwise too close to tell if one is within that margin. Signs are counted likewise. A percentage is null where the mean size is within the margin. Agreement between methods doesn't show that they're right.", "quantities": [{"quantity": "the reaction's energy, in eV", "methods_and_checks": ["Plane-wave PAW DFT. rev-vdW-DF2 made the structures and vibrations, from starts that learned potentials proposed, and r²SCAN+rVV10, optB88-vdW and RPBE are single points on those structures. optB88-vdW is close kin to rev-vdW-DF2, so their agreement shows little, and RPBE has no dispersion, so it binds large fragments too weakly. A star marks what is adsorbed. Each fragment is alone in its cell on a clean face, where a film that grows is crowded and rough. Energies are electronic, with no zero-point energy unless they say so. Against 9 binding energies of H, O and small molecules on Ru, Rh and Ir, derived from measurements, the mean absolute error was 0.33 eV (29% of the mean size) in rev-vdW-DF2, 0.49 (43%) in r²SCAN+rVV10, 0.33 (29%) in optB88-vdW and 0.29 (25%) in RPBE. In rev-vdW-DF2, all of them were too strong. RPBE's error is mostly that of NH₃ and two alkanes, which it binds too weakly or not at all. In rev-vdW-DF2, 7 differences between them of over 0.2 eV (0.61 on average) were 25% off, and 100% had the right sign. So rev-vdW-DF2 missed our pass mark (0.2 eV and 25%, with differences under 50% off and 85% right in sign). Trends between faces are barely tested. No measured case had a halogen, a precursor or a large ligand, or was on Mo or a compound."], "members": [{"member": "PtSi(011)", "rev-vdW-DF2": -0.33, "r²SCAN+rVV10": -0.47, "optB88-vdW": -0.41, "RPBE": -0.84}, {"member": "θ-CuAl₂(101)", "rev-vdW-DF2": 0.03, "r²SCAN+rVV10": 0.04, "optB88-vdW": 0.02, "RPBE": 0.42}], "agreement": {"margin": 0.05, "all methods but RPBE": {"on_each_member's_sign": {"agree": 1, "disagree": 0, "too_close_to_tell": 1}, "on_each_pair's_order": {"agree": 1, "disagree": 0}}, "all methods": {"on_each_member's_sign": {"agree": 1, "disagree": 0, "too_close_to_tell": 1}, "on_each_pair's_order": {"agree": 1, "disagree": 0}}, "r²SCAN+rVV10 against rev-vdW-DF2": {"on_each_member's_sign": {"agree": 1, "disagree": 0, "too_close_to_tell": 1}, "on_each_pair's_order": {"agree": 1, "disagree": 0}, "mean_difference": -0.065, "mean_absolute_difference_as_percent_of_the_mean_size": 41.7, "mean_absolute_difference_in_changes_between_members_as_percent_of_their_mean_size": 41.7}, "optB88-vdW against rev-vdW-DF2": {"on_each_member's_sign": {"agree": 1, "disagree": 0, "too_close_to_tell": 1}, "on_each_pair's_order": {"agree": 1, "disagree": 0}, "mean_difference": -0.045, "mean_absolute_difference_as_percent_of_the_mean_size": 25.0, "mean_absolute_difference_in_changes_between_members_as_percent_of_their_mean_size": 19.4}, "RPBE against rev-vdW-DF2": {"on_each_member's_sign": {"agree": 1, "disagree": 0, "too_close_to_tell": 1}, "on_each_pair's_order": {"agree": 1, "disagree": 0}, "mean_difference": -0.06, "mean_absolute_difference_as_percent_of_the_mean_size": 250.0, "mean_absolute_difference_in_changes_between_members_as_percent_of_their_mean_size": 250.0}}}, {"quantity": "the barrier, as the rise from the reactants to the highest of them, the top and the products, in eV", "methods_and_checks": ["Plane-wave PAW DFT. rev-vdW-DF2 made the structures and vibrations, from starts that learned potentials proposed, and r²SCAN+rVV10, optB88-vdW and RPBE are single points on those structures. optB88-vdW is close kin to rev-vdW-DF2, so their agreement shows little, and RPBE has no dispersion, so it binds large fragments too weakly. A star marks what is adsorbed. Each fragment is alone in its cell on a clean face, where a film that grows is crowded and rough. Energies are electronic, with no zero-point energy unless they say so. Against 15 barriers of small molecules on Ru, Rh, Ir and NiAl, derived from measurements (three are those of functionals that match molecular beams, one of them RPBE), the mean absolute error was 0.41 eV (46% of the mean size) in rev-vdW-DF2, 0.50 (55%) in r²SCAN+rVV10, 0.35 (39%) in optB88-vdW and 0.16 (18%) in RPBE. On average rev-vdW-DF2 put the 7 from the gas 0.56 eV (77%) too low, the 5 splittings on the surface 0.29 eV (31%) too low and the 3 recombinations 0.28 eV (22%) too high. In rev-vdW-DF2, 29 differences between them of over 0.2 eV (0.87 on average) were 58% off, and 86% had the right sign. So rev-vdW-DF2 missed our pass mark (0.2 eV and 25%, with differences under 50% off and 85% right in sign). RPBE met it. Trends between faces are barely tested. No measured case had a halogen, a precursor or a large ligand, or was on Mo or a silicide."], "members": [{"member": "PtSi(011)", "rev-vdW-DF2": 0.55, "r²SCAN+rVV10": 0.56, "optB88-vdW": 0.45, "RPBE": 0.04}, {"member": "θ-CuAl₂(101)", "rev-vdW-DF2": 1.15, "r²SCAN+rVV10": 1.19, "optB88-vdW": 1.08, "RPBE": 1.1}], "agreement": {"margin": 0.05, "all methods but RPBE": {"on_each_member's_sign": {"agree": 2, "disagree": 0}, "on_each_pair's_order": {"agree": 1, "disagree": 0}}, "all methods": {"on_each_member's_sign": {"agree": 1, "disagree": 0, "too_close_to_tell": 1}, "on_each_pair's_order": {"agree": 1, "disagree": 0}}, "r²SCAN+rVV10 against rev-vdW-DF2": {"on_each_member's_sign": {"agree": 2, "disagree": 0}, "on_each_pair's_order": {"agree": 1, "disagree": 0}, "mean_difference": 0.025, "mean_absolute_difference_as_percent_of_the_mean_size": 2.9, "mean_absolute_difference_in_changes_between_members_as_percent_of_their_mean_size": 5.0}, "optB88-vdW against rev-vdW-DF2": {"on_each_member's_sign": {"agree": 2, "disagree": 0}, "on_each_pair's_order": {"agree": 1, "disagree": 0}, "mean_difference": -0.085, "mean_absolute_difference_as_percent_of_the_mean_size": 10.0, "mean_absolute_difference_in_changes_between_members_as_percent_of_their_mean_size": 5.0}, "RPBE against rev-vdW-DF2": {"on_each_member's_sign": {"agree": 1, "disagree": 0, "too_close_to_tell": 1}, "on_each_pair's_order": {"agree": 1, "disagree": 0}, "mean_difference": -0.28, "mean_absolute_difference_as_percent_of_the_mean_size": 32.9, "mean_absolute_difference_in_changes_between_members_as_percent_of_their_mean_size": 76.7}}}]}